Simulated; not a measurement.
{"formula": "Tl3Y2CrSe6", "space_group": "C2/m", "property": "electric field gradients and quadrupole couplings", "method": {"name": "r²SCAN+rVV10", "program": "dft", "known_error": "In our tests on 74 crystals, none a known magnet or with a U, 83 quadrupole couplings lay typically 10% from the measured ones, but small ones can be far off, and in four salts with nearly degenerate d orbitals Fe's Mössbauer splittings were mostly 1.6 to 3 times too large."}, "notes": ["The gradients are for atoms at rest. Vzz is the tensor's principal value of largest size. A coupling is the size of eQVzz/h, for the isotope's tabulated quadrupole moment Q (Stone, IAEA, INDC(NDS)-0833, 2021). A site's number counts its element's sites in the structure's order.", "Spin–orbit coupling is left out, which can move the gradients at and beside Tl. In our tests it moved some heavy elements' by next to nothing, and Bi's in Bi₂Se₃ by over half.", "We haven't compared a gradient at Tl1 and Tl2 with measurement, so the known error doesn't cover it.", "The gradients are those of the magnetic state, whose order, uneven filling of the orbitals or slight distortion can give a site a gradient or an asymmetry that the structure's symmetry forbids. Where it makes a site's atoms differ, the largest is given. An NQR line leaves out the hyperfine field of that order, which would split it.", "The remaining notes are on the crystal's structure and ground state.", "Without a U, the gap in r²SCAN+rVV10 of a compound with moments on an open d shell can be several times too narrow.", "r²SCAN+rVV10 can choose the wrong magnetic order, or give one to a crystal that really has none."], "caution": "The crystal's structure or ground state is in some doubt; see the notes after the results.", "structure": {"cell": {"a": 6.961, "b": 12.039, "c": 7.993, "beta": 106.74}, "sites": [["Tl", "2a", 0, 0, 0], ["Tl", "4g", 0, 0.3236, 0], ["Y", "4h", 0, 0.1659, 0.5], ["Cr", "2d", 0, 0.5, 0.5], ["Se", "4i", 0.2602, 0, 0.705], ["Se", "8j", 0.2183, 0.3465, 0.6954]], "relaxed_in": "r²SCAN+rVV10", "starting_structure": "a calculated one from the Alexandria database"}, "values": {"sites": {"Tl1": {"Vzz_1e21_V_per_m2": -11.7, "asymmetry": 0.56}, "Tl2": {"Vzz_1e21_V_per_m2": -9.4, "asymmetry": 0.1}, "Y": {"Vzz_1e21_V_per_m2": 2.04, "asymmetry": 0.48}, "Cr": {"Vzz_1e21_V_per_m2": 1.39, "asymmetry": 0.67, "Vzz_axis": "at 81° to its shortest bond (to Se)", "isotope": "53Cr", "quadrupole_coupling_size_MHz": 5.05, "highest_NQR_line_MHz": 2.71}, "Se1": {"Vzz_1e21_V_per_m2": 10.5, "asymmetry": 0.32}, "Se2": {"Vzz_1e21_V_per_m2": 10.2, "asymmetry": 0.21}}}, "ground_state": {"method": "r²SCAN+rVV10", "program": "dft", "energy_above_hull_meV_per_atom": 42, "magnetic_order": "antiferromagnetic"}, "notes_on_the_results": {"notes": ["By Löwdin's projections, Cr's d orbitals hold 4.67 electrons, and dxy + dx²−y² − (dxz + dyz)/2 − dz² is +0.03, with z along the axis of Vzz. These counts move charge from anions to cations, so they compare only between sites with like neighbours, and to about 0.03 electron. A positive imbalance makes Vzz more positive, but uneven p orbitals, which aren't counted, often outweigh it.", "The remaining notes are on the crystal's structure and ground state.", "The ground state's band edges weren't searched for again with spin–orbit coupling, so its gap with that may be too wide."]}, "run_times": {"this_property": ["r²SCAN+rVV10 single point with electric field gradients (24 atoms, 80 k-points, spin-polarised): 59 s on 16 vCPUs (Intel Xeon).", "r²SCAN+rVV10 single point (24 atoms, 80 k-points, spin-polarised): 97 s on 16 vCPUs (Intel Xeon).", "Together these used 42 vCPU-minutes."]}}